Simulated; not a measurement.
{"formula": "Ta3AlC2", "space_group": "P6_3/mmc", "property": "barrier to an atom's migration", "of": {"atom": "Al", "mechanism": "vacancy", "path": "the easiest"}, "method": {"name": "r²SCAN in a supercell, on paths from nudged elastic bands in the learned potential PET-MAD", "program": "The DFT code, with UPET 0.3.1 and ASE 3.30 for the paths", "known_error": "For vacancies in eight pure metals in our tests, plain r²SCAN missed measured barriers by 0.12 eV on average."}, "notes": ["The barrier is the least energy, above the lowest form of one isolated vacancy, at which the hops that were found join into an endless path. The energy to make the vacancy, its binding to other defects, and zero-point motion are left out.", "The supercell has 108 atoms and repeats every 9.3 Å, with the crystal's lattice held. The vacancy is neutral, since the crystal is a metal.", "The potential's own values and the size corrections come from structures that the learned potential PET-MAD relaxed and DFT didn't. The potential was trained on r²SCAN.", "Only hops between Al's own sites were tried, though in an alloy a path through another element's may be lower.", "Each energy has its own size correction, for the strain between the defect and its periodic copies, which the potential finds in a cell of 324 atoms.", "The search follows a limited number of forms and hops, and can miss a lower path.", "Fixed settings of the search for hops, unless a run says otherwise: BFGS relaxes the defect's forms to 0.015 eV/Å or for 150 steps, whichever comes first. A band starts with 5 to 9 images between its ends, and has springs of 1 eV/Å² and the improved tangent. FIRE moves it to 0.3 eV/Å or for 25 steps, and then, with its top image climbing and looser limits for the others, to 0.04 eV/Å or for 80 steps. A band that passes a resting place is split there. A top image that hasn't settled is then moved on its own, by BFGS. A hop is given up if its ends relax to other places, if over 0.12 eV/Å is left on its top image, or if an atom jumps over 2.2 Å between images. In a larger cell BFGS relaxes each form and saddle to 0.01 eV/Å or for 110 steps, with a saddle kept from moving along its band. Any band still running 120 minutes into the search is stopped, and so is any relaxation at 180 minutes.", "Fixed settings of DFT's correction of a hop: it takes up to 10 quasi-Newton steps, which start from the potential's force constants and move no atom over 0.2 Å. They end once the next is predicted to change the energy by under 0.02 eV, or 0.06 after the last that is allowed, and that change is added. A saddle whose first forces reach 0.15 eV/Å (rms) is also tested by a step off it, if any step is left.", "The values leave out spin–orbit coupling."], "structure": {"cell": {"a": 3.088, "c": 19.188}, "sites": [["Ta", "2a", 0, 0, 0], ["Ta", "4f", "1/3", "2/3", 0.1342], ["Al", "2b", 0, 0, 0.25], ["C", "4f", "1/3", "2/3", 0.5682]], "relaxed_in": "r²SCAN", "starting_structure": "a measured one from the Crystallography Open Database"}, "values": {"barrier_eV": 0.66, "path_crosses_the_crystal": "in the ab plane", "hops_calculated_in_DFT": [{"between": "two Al sites", "length_Å": 3.09, "direction": "along a", "saddle_above_the_lowest_form_eV": 0.66}], "neighbours_of_the_moving_atom": {"at_the_limiting_saddle": "6 Ta at 2.65 to 3.01 Å, 2 C at 3.54 Å and 2 Al at 2.56 to 2.93 Å", "nearest_other_atom_there": "Al at 3.83 Å", "nearest_Ta_there_had_they_not_moved": "2.56 to 3.05 Å", "nearest_Ta_when_it_is_on_its_lattice_site": "6 at 2.85 Å"}, "size_correction_in_the_barrier_eV": -0.05, "by_the_learned_potential_alone": {"barrier_eV": 0.76, "energies_along_the_limiting_hop_without_size_correction_eV": [0.0, 0.3, 0.63, 0.8, 0.63, 0.29, 0.0], "limiting_hop_bows_by_Å": 0.4}}, "ground_state": {"method": "r²SCAN", "program": "dft", "energy_above_hull_meV_per_atom": 0, "magnetic_order": "none"}, "notes_on_the_results": {"notes": ["On the potential's vacancy and saddle, r²SCAN found forces of 0.21 eV/Å (rms). Relaxing them in r²SCAN moved atoms by up to 0.08 Å. That took 4 steps for the vacancy and 4 steps for the saddle.", "No barrier is given for all three directions, since Al's sites don't join up in all three directions by hops of up to 6.3 Å, the longest that the search follows.", "In the supercell the potential has 0.80 eV for the saddle that limits its own easiest path, and on the same structures, with no atom moved, a second potential, PET-OMat, has 0.75 eV."]}, "run_times": {"this_property": ["The learned potential PET-MAD, relaxations and nudged elastic bands for a vacancy's hops (107 atoms, at least 1 path, minima and saddles relaxed again with 323 atoms): 51 s on 16 vCPUs (Intel Xeon).", "The learned potential PET-MAD, finite-difference Hessian to precondition DFT's steps, 2 runs (107 atoms): 91 s to 1.9 min each on 4 vCPUs (Intel Xeon).", "r²SCAN single point, 11 runs (107 atoms, 75 k-points): 83 s to 22 min each on 16 vCPUs, summing to 55 min.", "Together these used 15 vCPU-hours."]}}